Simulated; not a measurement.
{"formula": "FePd2Ag", "space_group": "P4/mmm", "property": "relaxed structure and formation energy", "method": {"name": "r²SCAN", "program": "dft", "known_error": "On magnetic metals in our tests, it missed measured formation enthalpies by 0.08 eV per atom and volumes by 2% on average. Its competing phases and elements may have used any of our builds. Put on one zero, their energies agreed within 0.13 meV per atom in nine of ten, but about one magnetic run in fifty ended in another state."}, "notes": ["A learned potential took the relaxation's first steps, and DFT finished it. No distortion of lower symmetry was looked for, except any that an order of spins or orbitals brings, so the crystal may be unstable against one.", "The hull is built from a list of measured and predicted phases of these elements, in the same method. Most of those were relaxed by a learned potential and then loosely by DFT, which in a few left the potential's cell as it was.", "In our tests the cohesive energies of 22 transition metals missed by 0.4 eV per atom on average, and a compound carries its elements' errors in proportion.", "The states at the Fermi level are averaged over about 0.1 eV.", "The formation energy is relative to ferromagnetic bcc Fe, fcc Pd (ferromagnetic in r²SCAN, unlike the real metal; the moments lower that metal by about 10 meV per Pd atom) and fcc Ag.", "Our list of phases has no other structure of this formula, so none was compared.", "r²SCAN puts the magnetic metals Cr, Fe and Co too low in energy beside many of their compounds, so one that has been made can seem unstable, most of all where that element is among its competing phases. In our tests, the formation energies of CoSb, Co₂P, Zr₂Co, HfCo₂, FeGe, FeSi and Cr₃Si lay about 0.1 to 0.2 eV per atom above measured ones, but those of Pt's alloys with Cr or Fe (CrPt₃, FePt, FePt₃ and Fe₃Pt) lay about as far below.", "r²SCAN can give a metal moments that are too large, or that the real one lacks, and can choose the wrong order."], "structure": {"cell": {"a": 2.907, "c": 7.122}, "sites": [["Fe", "1a", 0, 0, 0], ["Pd", "2h", 0.5, 0.5, 0.2223], ["Ag", "1b", 0, 0, 0.5]], "relaxed_in": "r²SCAN", "before_relaxation": {"source": "a calculated one from the Alexandria database", "space_group": "P4/mmm", "cell": {"a": 2.85, "c": 7.533}, "sites": [["Fe", "1a", 0, 0, 0], ["Pd", "2h", 0.5, 0.5, 0.2246], ["Ag", "1b", 0, 0, 0.5]]}}, "values": {"formation_energy_eV_per_atom": -0.133, "energy_above_hull_meV_per_atom": 0, "cohesive_energy_eV_per_atom": 4.07, "band_gap_eV": 0.0, "states_at_fermi_level_per_eV_per_atom": 0.38, "unenhanced_sommerfeld_coefficient_mJ_per_K2_per_mol_of_atoms": 0.9, "density_g_per_cm3": 10.39, "volume_Å3_per_atom": 15.05, "magnetic_order": "ferromagnetic", "kind_of_order_is_decided_in_this_method": true, "net_moment_μB_per_formula_unit": 3.89, "dimensions_of_bonding": 3, "is_polar": false, "nearest_neighbours_Å": {"Fe–Pd": 2.59, "Pd–Ag": 2.85}, "neighbours": {"Fe": "8 Pd at 2.59 Å and 4 Fe at 2.91 Å [distorted cuboctahedron]", "Pd": "4 Fe at 2.59 Å, 4 Ag at 2.85 Å and 4 Pd at 2.91 Å", "Ag": "8 Pd at 2.85 Å and 4 Ag at 2.91 Å [cuboctahedron]"}, "shortest_distances_of_other_pairs_Å": {"Fe–Ag": 3.56}, "lowest_mixture_of_other_formulas": [{"formula": "FePd2", "space_group": "I4/mmm", "share_of_atoms": 0.6, "formation_energy_eV_per_atom": -0.161, "structure_is_from": "Alexandria"}, {"formula": "PdAg3", "space_group": "P4/mmm", "share_of_atoms": 0.333, "formation_energy_eV_per_atom": -0.075, "structure_is_by_analogy": true}, {"formula": "Fe3Pd", "space_group": "P4/nmm", "share_of_atoms": 0.067, "formation_energy_eV_per_atom": -0.07, "structure_is_from": "our own calculations"}], "energy_above_that_mixture_meV_per_atom": -7}, "run_times": {"relaxation_and_ground_state": ["The learned potential PET-OMat, first guess at the structure, which DFT may not use (4 atoms): 9 s on 4 vCPUs (AMD EPYC).", "r²SCAN single point, 12 runs: from 6 s (4 atoms, 144 k-points, spin-polarised) to 31 s (16 atoms, 196 k-points, spin-polarised, light settings) on 4 vCPUs (AMD EPYC), summing to 2.7 min.", "r²SCAN single point, 5 runs (spin-polarised): from 14 s (8 atoms, 720 k-points) to 45 s (16 atoms, 1,024 k-points) on 16 vCPUs (AMD EPYC), summing to 1.9 min.", "r²SCAN relaxation (4 atoms, 600 k-points, spin-polarised, 6 steps): 16 s on 4 vCPUs (AMD EPYC).", "r²SCAN relaxation, 4 runs (spin-polarised): from 14 s (8 atoms, 300 k-points, 6 steps) to 39 s (8 atoms, 2,048 k-points, 5 steps) on 16 vCPUs (AMD EPYC), summing to 92 s.", "r²SCAN single point with band energies (4 atoms, 4,096 k-points, bands at 329 k-points, spin-polarised): 17 s on 16 vCPUs (AMD EPYC).", "Together these used 72 vCPU-minutes."]}}